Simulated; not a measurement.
{"formula": "Ti5Si4", "space_group": "P4_12_12", "property": "orbital make-up of the electronic states", "method": {"name": "r²SCAN, with Löwdin's projections of the states", "program": "our DFT code", "known_error": "In our tests on 61 crystals, our DFT code and VASP agreed within 0.05 eV on a centre and 1 point on a share nine times in ten, but another choice of orbitals often changes a share by 10 to 60% of itself, and typically moves a centre by 0.1 eV, or by 0.3 for an early metal's d and 0.7 for a metal's p."}, "notes": ["Our DFT code projects the states on free atoms' orbitals, made orthogonal by Löwdin's method, and our own script averages over energy, so counts and shares are approximate.", "A shell's centre is the mean energy of the middle 80% of its filled states, over all its element's atoms, and its marks are the means around their 10% and 90% points. Its count includes its share of the bonds, so a formally empty shell has one too.", "Energies are from the Fermi level, and states are counted down to −17 eV. A shell may have gaps between its marks, so its centre is a mean and needn't be a level. Weight in a distant band can pull a mark far out, and the centre too.", "Densities of states are of both spins, and are converged to about 5%, except beside narrow peaks and in dips. Those at the Fermi level are averaged over about 0.1 eV, so beside a steep edge they take in its tail.", "The rest of the states lies in shells that aren't named, such as most elements' outer s, or in no orbital, as between the atoms. Most metals' empty p shells aren't projected on, so their neighbours' counts and shares take in part of that weight."], "values": {"filled_shells": {"Ti 3d": {"electrons_per_atom": 3.0, "centre_eV": -1.66, "lower_mark_eV": -5.0, "upper_mark_eV": -0.3}, "Si 3p": {"electrons_per_atom": 3.1, "centre_eV": -3.15, "lower_mark_eV": -6.3, "upper_mark_eV": -1.4}}, "states_at_the_fermi_level_per_eV_per_atom": 0.6, "mean_states_per_eV_per_atom_in_ranges_from_the_fermi_level": {"−1.5 to 0 eV": 0.68, "−0.3 to 0 eV": 0.72, "0 to 0.3 eV": 0.48, "0 to 1.5 eV": 0.55}, "shares_at_the_fermi_level_percent": {"Ti 3d": 87, "Si 3p": 7, "the rest": 7}, "states_at_the_fermi_level_per_eV_per_atom_of_its_element": {"Ti 3d": 0.94, "Si 3p": 0.093}}, "structure": {"cell": {"a": 6.684, "c": 12.157}, "sites": [["Ti", "4a", 0.1712, 0.1712, 0], ["Ti", "8b", 0.0027, 0.3457, 0.2178], ["Ti", "8b", 0.0041, 0.8507, 0.1219], ["Si", "8b", 0.0451, 0.3007, 0.8131], ["Si", "8b", 0.1426, 0.7946, 0.9228]], "relaxed_in": "r²SCAN", "starting_structure": "a calculated one from the Materials Project"}, "ground_state": {"method": "r²SCAN", "program": "our DFT code", "energy_above_hull_meV_per_atom": 0, "magnetic_order": "none"}, "notes_on_the_results": {"notes": ["Within 1.5 eV of the Fermi level the density of states, per eV and atom and averaged over about 0.1 eV, is highest (1.10) at the upper end of that range. Within 1.5 eV of the Fermi level it is lowest (0.20) at +0.55 eV."]}, "run_times": {"this_property": ["Our DFT code, r²SCAN single point with density of states (36 atoms, 108 k-points, 600-point k-mesh for the density of states): 4.0 min on 16 vCPUs (Intel Xeon)."]}}